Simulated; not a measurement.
{"material": "monolayer PbI₂ on Nb(100)", "family": "contacts to monolayer semiconductors", "design": {"channel": "PbI2", "contact": "Nb", "face": "(100)"}, "system": "monolayer PbI₂ on Nb(100)", "channel": "PbI₂", "contact": "Nb", "contact_structure": "bcc", "contact_face": "(100)", "method": "One unstrained sheet on a slab of the contact, relaxed in r²SCAN+rVV10 by our DFT code, with 0.1 eV of Gaussian smearing, from a structure that the learned potential PET-MAD had chosen and relaxed. The Fermi level and the electrostatic potential are from r²SCAN+rVV10 single points in our DFT code. The work of separation is from r²SCAN+rVV10 single points on the whole and its two parts, in our DFT code. The free sheet's HSE06 band edges, from our DFT code, with spin–orbit shifts from HSE06 runs with and without the coupling in our DFT code, are placed by the electrostatic potential at the sheet's innermost atoms. The values are the cells' weighted mean. The check against measurements used spin–orbit shifts from r²SCAN+rVV10 in VASP, and wasn't repeated with the shifts that are used here.", "check_against_measurements": {"summary": "Against published spectra of 18 monolayers on clean conductors (such as those of Bruix et al.), hole barriers were 0.20 eV off (root mean square, and 0.64 at worst), and the change from one channel to another 0.13 eV off, while three monolayer transistors' electron barriers (Xing et al. and Liu et al.) were 0.16 to 0.63 eV under the calculated ones. The change from one contact to another is much less sure: in those spectra it was 0.23 eV off, no better than predicting no change (0.20), and in devices, mostly of thicker flakes that were calculated as one sheet, it was 0.34 eV off against 0.42, a gain that rests on one laboratory's series, with only 5 of 14 large calculated changes measured at half their size or more. One more measured contact gave no result, as its relaxation didn't settle. A later comparison, with one spectrum each of MoSSe, WSSe, PtTe₂, phosphorene, arsenene and PbI₂ (such as that of Sakano et al.), was worse: their hole barriers were 0.38 eV off (0.73 for phosphorene), and a change of channel 0.41 eV, against 0.73 for predicting none. Beyond those, only the dichalcogenides of Mo and W, PtSe₂, InSe and GaSe were compared. The other properties, the metallic compounds and most of the other contacts weren't.", "properties": {"electron barrier": {"bar": "missed, with an error of 0.23 eV in a change of contact in spectra, against 0.20 for predicting no change, though it met the bar in devices and, over all the spectra, for a change of channel", "least_change_taken_as_resolved": "0.45 eV"}, "hole barrier": {"bar": "missed, with an error of 0.23 eV in a change of contact in spectra, against 0.20 for predicting no change, though it met the bar in devices and, over all the spectra, for a change of channel", "least_change_taken_as_resolved": "0.45 eV"}}, "failed": {"a barrier's change between two contacts, against spectra": "an error in a change of 0.23 eV, against a bar of 0.40 and 0.20 for predicting no change, though it beat that against devices"}}, "limits": "This is an ideal, clean and static contact to an undoped sheet, unlike a metal that is evaporated straight onto one. The free sheet's edges are moved rigidly, which leaves out the contact's screening of the gap and the mixing of their states. Barriers read from transistors can be far lower. Only pure Fe, Co and Ni have spin, and no charge density wave is looked for, though a contact's free top layer can relax into one. The sheet can shift one thin slab's work function by up to about 0.3 eV.", "caution": "Some of these results are doubtful; see the notes after them.", "definitions": "The electron barrier is the sheet's conduction edge less the Fermi level, and the hole barrier the Fermi level less its valence edge. The spacing is between the two facing planes of atoms. The work of separation parts the two without letting either relax.", "free_sheet": {"structure": "1T", "lattice_A": [4.556, 4.556], "ionisation_energy_eV": 6.732, "electron_affinity_eV": 4.278}, "values": {"electron_barrier_eV": 0.885, "hole_barrier_eV": 1.569, "work_function_of_slab_underside_eV": 3.669, "vacuum_level_change_on_adding_sheet_eV": 0.727, "rigid_work_of_separation_J_per_m2": 2.194, "spacing_between_outer_planes_A": 2.219}, "cells": [{"contact_thickness": "5 planes", "contact_strains": [0.0161, -0.0223], "area_A2": 53.92, "weight": 0.5, "values": {"electron_barrier_eV": 0.883, "hole_barrier_eV": 1.571, "work_function_of_slab_underside_eV": 3.652, "vacuum_level_change_on_adding_sheet_eV": 0.774, "rigid_work_of_separation_J_per_m2": 2.184, "spacing_between_outer_planes_A": 2.229}, "largest_force_eV_per_A": 0.025, "structure_from_learned_potential": {"cell_A": [[4.556, 0.0, 0.0], [-2.278, 11.836, 0.0], [0.0, 0.0, 27.397]], "symbols": ["I", "Pb", "I", "I", "Pb", "I", "I", "Pb", "I", "Nb", "Nb", "Nb", "Nb", "Nb", "Nb", "Nb", "Nb", "Nb", "Nb", "Nb", "Nb", "Nb", "Nb", "Nb", "Nb", "Nb", "Nb", "Nb", "Nb", "Nb", "Nb", "Nb", "Nb", "Nb"], "positions_A": [[2.643, -1.62, 18.849], [2.682, 1.191, 18.386], [4.984, 1.303, 16.025], [4.964, 2.465, 20.397], [4.811, 4.83, 18.315], [7.026, 4.314, 15.557], [2.532, 6.384, 19.64], [2.312, 9.795, 15.182], [4.653, 7.19, 15.532], [2.164, 2.423, 13.384], [-0.051, 0.214, 13.34], [2.349, 6.935, 13.521], [0.053, 4.96, 13.475], [0.022, 9.42, 13.436], [2.246, 0.014, 11.861], [2.28, 9.461, 11.932], [2.294, 4.744, 11.806], [-0.028, 2.418, 11.849], [0.022, 7.105, 11.796], [0.0, 9.469, 10.172], [2.278, 7.102, 10.172], [2.278, 2.367, 10.172], [0.0, 0.0, 10.172], [0.0, 4.734, 10.172], [0.0, 7.102, 8.475], [2.278, 4.734, 8.475], [2.278, 0.0, 8.475], [2.278, 9.469, 8.475], [0.0, 2.367, 8.475], [0.0, 4.734, 7.0], [2.278, 2.367, 7.0], [0.0, 9.469, 7.0], [2.278, 7.102, 7.0], [0.0, 0.0, 7.0]]}, "structure_after_dft": {"cell_A": [[4.556, 0.0, 0.0], [-2.278, 11.836, 0.0], [0.0, 0.0, 27.397]], "symbols": ["I", "Pb", "I", "I", "Pb", "I", "I", "Pb", "I", "Nb", "Nb", "Nb", "Nb", "Nb", "Nb", "Nb", "Nb", "Nb", "Nb", "Nb", "Nb", "Nb", "Nb", "Nb", "Nb", "Nb", "Nb", "Nb", "Nb", "Nb", "Nb", "Nb", "Nb", "Nb"], "positions_A": [[2.56, -1.69, 18.851], [2.654, 1.128, 18.392], [4.984, 1.404, 16.027], [4.968, 2.522, 20.324], [4.787, 4.807, 18.134], [7.002, 4.411, 15.393], [2.496, 6.422, 19.38], [2.304, 9.861, 15.209], [4.669, 7.248, 15.524], [2.084, 2.385, 13.388], [-0.055, 0.249, 13.325], [2.382, 6.958, 13.543], [0.126, 5.009, 13.467], [0.016, 9.488, 13.373], [2.241, 0.01, 11.828], [2.279, 9.498, 11.924], [2.305, 4.734, 11.847], [-0.039, 2.408, 11.845], [0.031, 7.142, 11.838], [0.0, 9.469, 10.189], [2.278, 7.102, 10.189], [2.278, 2.367, 10.189], [0.0, 0.0, 10.189], [0.0, 4.734, 10.189], [0.0, 7.102, 8.515], [2.278, 4.734, 8.515], [2.278, 0.0, 8.515], [2.278, 9.469, 8.515], [0.0, 2.367, 8.515], [0.0, 4.734, 7.068], [2.278, 2.367, 7.068], [0.0, 9.469, 7.068], [2.278, 7.102, 7.068], [0.0, 0.0, 7.068]]}}, {"contact_thickness": "6 planes", "contact_strains": [0.0161, -0.0223], "area_A2": 53.92, "weight": 0.5, "values": {"electron_barrier_eV": 0.888, "hole_barrier_eV": 1.566, "work_function_of_slab_underside_eV": 3.686, "vacuum_level_change_on_adding_sheet_eV": 0.679, "rigid_work_of_separation_J_per_m2": 2.204, "spacing_between_outer_planes_A": 2.21}, "largest_force_eV_per_A": 0.035, "structure_from_learned_potential": {"cell_A": [[4.556, 0.0, 0.0], [-2.278, 11.836, 0.0], [0.0, 0.0, 29.136]], "symbols": ["I", "Pb", "I", "I", "Pb", "I", "I", "Pb", "I", "Nb", "Nb", "Nb", "Nb", "Nb", "Nb", "Nb", "Nb", "Nb", "Nb", "Nb", "Nb", "Nb", "Nb", "Nb", "Nb", "Nb", "Nb", "Nb", "Nb", "Nb", "Nb", "Nb", "Nb", "Nb", "Nb", "Nb", "Nb", "Nb", "Nb"], "positions_A": [[2.716, -1.439, 20.581], [2.679, 1.369, 20.118], [5.038, 1.356, 17.626], [4.934, 2.48, 22.136], [4.826, 4.901, 19.942], [7.045, 4.377, 17.129], [2.57, 6.402, 21.318], [2.291, 9.797, 16.791], [4.754, 7.242, 17.462], [2.106, 2.387, 15.101], [-0.121, 0.222, 15.013], [2.313, 6.922, 15.27], [0.081, 4.996, 15.142], [0.025, 9.374, 15.111], [2.212, -0.01, 13.518], [2.263, 9.455, 13.596], [2.31, 4.735, 13.476], [-0.032, 2.427, 13.511], [0.013, 7.102, 13.464], [0.0, 9.469, 11.878], [2.278, 7.102, 11.878], [2.278, 2.367, 11.878], [0.0, 0.0, 11.878], [0.0, 4.734, 11.878], [0.0, 7.102, 10.145], [2.278, 4.734, 10.145], [2.278, 0.0, 10.145], [2.278, 9.469, 10.145], [0.0, 2.367, 10.145], [0.0, 4.734, 8.485], [2.278, 2.367, 8.485], [0.0, 9.469, 8.485], [2.278, 7.102, 8.485], [0.0, 0.0, 8.485], [0.0, 2.367, 7.0], [0.0, 11.836, 7.0], [0.0, 7.102, 7.0], [2.278, 4.734, 7.0], [2.278, 9.469, 7.0]]}, "structure_after_dft": {"cell_A": [[4.556, 0.0, 0.0], [-2.278, 11.836, 0.0], [0.0, 0.0, 29.136]], "symbols": ["I", "Pb", "I", "I", "Pb", "I", "I", "Pb", "I", "Nb", "Nb", "Nb", "Nb", "Nb", "Nb", "Nb", "Nb", "Nb", "Nb", "Nb", "Nb", "Nb", "Nb", "Nb", "Nb", "Nb", "Nb", "Nb", "Nb", "Nb", "Nb", "Nb", "Nb", "Nb", "Nb", "Nb", "Nb", "Nb", "Nb"], "positions_A": [[2.675, -1.54, 20.576], [2.68, 1.263, 20.07], [4.995, 1.386, 17.706], [4.976, 2.581, 22.037], [4.806, 4.842, 19.84], [6.995, 4.377, 17.108], [2.52, 6.438, 21.115], [2.3, 9.856, 16.887], [4.654, 7.225, 17.128], [2.138, 2.374, 15.088], [-0.059, 0.24, 15.038], [2.345, 6.99, 15.178], [0.06, 4.978, 15.144], [0.011, 9.476, 15.074], [2.246, 0.009, 13.501], [2.28, 9.493, 13.553], [2.294, 4.743, 13.498], [-0.027, 2.404, 13.507], [0.025, 7.131, 13.462], [0.0, 9.469, 11.906], [2.278, 7.102, 11.906], [2.278, 2.367, 11.906], [0.0, 0.0, 11.906], [0.0, 4.734, 11.906], [0.0, 7.102, 10.17], [2.278, 4.734, 10.17], [2.278, 0.0, 10.17], [2.278, 9.469, 10.17], [0.0, 2.367, 10.17], [0.0, 4.734, 8.531], [2.278, 2.367, 8.531], [0.0, 9.469, 8.531], [2.278, 7.102, 8.531], [0.0, 0.0, 8.531], [0.0, 2.367, 7.062], [0.0, 11.836, 7.062], [0.0, 7.102, 7.062], [2.278, 4.734, 7.062], [2.278, 9.469, 7.062]]}}], "notes_on_the_results": {"notes": ["in the first cell, the atoms of the sheet's lowest plane lie from 1.97 to 2.61 Å over the contact's top plane, and the barriers are means over places that differ by up to 2.55 eV", "in the second cell, the atoms of the sheet's lowest plane lie from 2.00 to 2.60 Å over the contact's top plane, and the barriers are means over places that differ by up to 2.73 eV", "a bond in the sheet has changed by over 10%, so the barriers only say where the free sheet's edges would lie"]}, "run_times": ["starting structure from the learned potential PET-MAD, 2 runs (34 to 39 atoms): 40 to 63 s each on 16 vCPUs (AMD EPYC).", "r²SCAN+rVV10 relaxation in our DFT code, 2 runs (34 to 39 atoms): 179 to 358 s each on 16 vCPUs (AMD EPYC).", "r²SCAN+rVV10 single point in our DFT code, 2 runs (34 to 39 atoms): 79 to 137 s each on 16 vCPUs (AMD EPYC).", "r²SCAN+rVV10 single points on the whole and its two parts in our DFT code, 2 runs (34 to 39 atoms): 87 to 120 s each on 16 vCPUs (AMD EPYC).", "HSE06 run on the free sheet of PbI₂ for its spin–orbit shifts, without the coupling, started from r²SCAN, in our DFT code (3 atoms): 760 s on 16 vCPUs (Intel Xeon).", "HSE06 run on the free sheet of PbI₂ for its spin–orbit shifts, with the coupling, started from r²SCAN, in our DFT code (3 atoms): 3,174 s on 16 vCPUs (Intel Xeon)."]}